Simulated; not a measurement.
{"formula": "Cs2HfI5Cl", "space_group": "I4mm", "property": "effective masses", "method": {"name": "r²SCAN+rVV10 without spin–orbit coupling or phonons, as the bare bands' conductivity masses, averaged over each edge's carriers at 300 K", "program": "The DFT code and BoltzTraP2 26.3.1", "known_error": "In our tests against HSE06 with spin–orbit coupling, r²SCAN's mean masses were 8% off for the electrons of 12 semiconductors and 13% off for the holes of nine, which were mostly too light."}, "notes": ["A carrier's mass is the harmonic mean over directions.", "The distance to the next band is the least at one k-point, among the states within 0.1 eV of the edge.", "Spin–orbit coupling on its heavy atoms can change the masses markedly.", "Spin–orbit coupling splits a degenerate valence top, and can make the holes' density-of-states mass lighter.", "Values are capped at 50 mₑ. A heavier mass is only rough, and the interpolation's noise can make it far too light.", "Coordinates of k are in the reciprocal axes of the conventional cell.", "The remaining notes are on the crystal's structure and ground state.", "The gap of a halide in r²SCAN+rVV10 is typically 25 to 35% too narrow, by our tests.", "With spin–orbit coupling a gap in r²SCAN+rVV10 is usually too narrow, so it needn't be nearer the real one than the gap without."], "structure": {"cell": {"a": 8.173, "c": 11.23}, "sites": [["Cs", "4b", 0, 0.5, 0], ["Hf", "2a", 0, 0, 0.2441], ["I", "2a", 0, 0, 0.4981], ["I", "8c", 0.2467, 0.2467, 0.25], ["Cl", "2a", 0, 0, 0.0293]], "relaxed_in": "r²SCAN+rVV10", "starting_structure": "a calculated one from the Alexandria database"}, "values": {"electron_mass_mₑ": 1.2, "electron_masses_by_direction_mₑ": {"in the ab plane": 0.79, "along c": "over 50"}, "electron_density_of_states_mass_mₑ": 2.4, "effective_density_of_conduction_states_at_300_K_per_cm3": 9.6e+19, "conduction_bottom_at": "zone-boundary point k = (0, 0, 1)", "distance_to_the_next_conduction_band_eV": 0.15, "hole_mass_mₑ": 1.1, "hole_masses_by_direction_mₑ": {"in the ab plane": 1.4, "along c": 0.8}, "hole_density_of_states_mass_mₑ": 2.2, "effective_density_of_valence_states_at_300_K_per_cm3": 8.4e+19, "valence_top_at": "Γ", "distance_to_the_next_valence_band_eV": 0.0}, "ground_state": {"method": "r²SCAN+rVV10", "program": "dft", "energy_above_hull_meV_per_atom": 11, "magnetic_order": "none"}, "notes_on_the_results": {"notes": ["Electrons, whose edge lies at the zone-boundary point k = (0, 0, 1): 0.79 mₑ in the ab plane and 65 along c, with a harmonic mean of 1.18. Their density-of-states mass, with all bands and valleys, is 2.45 mₑ. At the edge's own wavevector, the next band lies 0.78 eV higher. Among the states within 0.1 eV of the edge, that vertical distance falls to about 0.15 eV.", "Two bands meet at the valence top, to within 5 meV."]}, "run_times": {"this_property": ["r²SCAN+rVV10 single point with band energies, 3 runs (9 atoms, 3×3×3 k-mesh): from 13 s (bands at 1 k-point) to 30 s (bands at 25 k-points) on 4 vCPUs (Intel Xeon), summing to 66 s.", "r²SCAN+rVV10 single point with band energies, 4 runs (9 atoms, 3×3×3 k-mesh): from 26 s (bands at 245 k-points) to 95 s (bands at 320 k-points) on 16 vCPUs (Intel Xeon), summing to 3.4 min.", "BoltzTraP2, band interpolation and Boltzmann transport (9 atoms, 7 bands, 372 irreducible k-points): 7 s on 4 vCPUs (AMD EPYC).", "Together these used 58 vCPU-minutes."]}}